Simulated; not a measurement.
{"formula": "CsYUSe5", "space_group": "Cmcm", "property": "Bader charges", "method": {"name": "r²SCAN+rVV10, with Bader's analysis of the density", "program": "our DFT code", "known_error": "In our tests on over 100 crystals, our DFT code's and VASP's mean charges of an element differed by 0.01 e in the median, and by about 0.3 e at most, in perchlorates, where our DFT code's match a calculation with all the electrons."}, "notes": ["Sites are numbered by element in the order of the structure's list, and are given only where an element's atoms differ by 0.05 e or more.", "A Bader charge is not an oxidation state: in a salt it's usually smaller, and in an alloy it also counts how the atoms share the space.", "Our own script averages the atoms' charges, and gives any maximum of the density on a bond between two like atoms of a non-metal or metalloid to those atoms.", "The values leave out spin–orbit coupling.", "The remaining notes are on the crystal's structure and ground state.", "A partly filled 5f shell has several states in r²SCAN, and a calculation can end in one that is up to 0.1 eV per atom above the lowest, with another gap and another ranking of the magnetic orders.", "The ground state's moments on uranium are the spins alone, without the orbital moments that spin–orbit coupling brings. The real moments on uranium, and their order, may be quite different, or they may vanish.", "r²SCAN puts the filled 5f levels of uranium too high and the empty ones too low, so the real gap may be much wider than r²SCAN's.", "r²SCAN+rVV10 can choose the wrong magnetic order, or give one to a crystal that really has none."], "structure": {"cell": {"a": 4.111, "b": 21.41, "c": 11.085}, "sites": [["Cs", "4c", 0, 0.1591, 0.25], ["Y", "4a", 0, 0, 0], ["U", "4c", 0, 0.3784, 0.25], ["Se", "4c", 0, 0.9751, 0.25], ["Se", "8f", 0, 0.2036, 0.6433], ["Se", "8f", 0, 0.4084, 0.5107]], "relaxed_in": "r²SCAN+rVV10", "starting_structure": "a calculated one, made by putting other elements into a structure from the Materials Project or the Crystallography Open Database and relaxing it with the learned potential PET-OMat"}, "values": {"mean_charges_e": {"Cs": 0.8, "Y": 1.95, "U": 1.97, "Se": -0.94}, "charges_of_unlike_sites_e": {"Se1": -1.21, "Se2": -0.53, "Se3": -1.23}, "mean_basin_volumes_Å3": {"Cs": 37.0, "Y": 15.0, "U": 20.1, "Se": 34.4}}, "ground_state": {"method": "r²SCAN+rVV10", "program": "our DFT code", "energy_above_hull_meV_per_atom": 0, "magnetic_order": "antiferromagnetic"}, "run_times": {"this_property": ["Our DFT code, r²SCAN+rVV10 single point with Bader charges (32 atoms, 40 k-points, spin-polarised): 27 min on 16 vCPUs (Intel Xeon)."]}}